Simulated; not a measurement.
{"formula": "Li2CdI4", "space_group": "I-4", "property": "relaxed structure and formation energy", "method": {"name": "r²SCAN+rVV10", "program": "our DFT code"}, "notes": ["A learned potential took the relaxation's first steps, and DFT finished it. No distortion of lower symmetry was looked for, except any that an order of spins or orbitals brings, so the crystal may be unstable against one.", "The values with spin–orbit coupling rest on a further run, with no atom moved. All the others leave it out. In our tests on six compounds, our DFT code and VASP differed by 0.01 eV per atom on average in the coupling's effect on the formation energy.", "The hull is built from a list of measured and predicted phases of these elements, in the same method. Most of those were relaxed by a learned potential and then loosely by DFT, which in a few left the potential's cell as it was.", "A label such as Li1 counts that element's sites, in the structure's order.", "The formation energy is relative to bcc Li, hcp Cd and solid I₂.", "The gap of a halide in r²SCAN+rVV10 is typically 25 to 35% too narrow, by our tests.", "With spin–orbit coupling a gap in r²SCAN+rVV10 is usually too narrow, so it needn't be nearer the real one than the gap without."], "values": {"formation_energy_eV_per_atom": -1.067, "energy_above_hull_meV_per_atom": 18, "cohesive_energy_eV_per_atom": 2.55, "band_gap_eV": 3.41, "gap_is_direct": true, "least_direct_gap_eV": 3.41, "density_g_per_cm3": 4.22, "volume_Å3_per_atom": 35.63, "magnetic_order": "none", "formation_energy_with_spin_orbit_eV_per_atom": -1.052, "band_gap_with_spin_orbit_eV": 3.09, "least_direct_gap_with_spin_orbit_eV": 3.09, "dimensions_of_bonding": 3, "is_polar": false, "nearest_neighbours_Å": {"Li–I": 2.75, "Cd–I": 2.81}, "neighbours": {"Li1": "4 I at 2.75 Å [LiI₄ tetrahedron, angles 105 to 112°]", "Li2": "4 I at 2.75 Å [LiI₄ tetrahedron, angles 107 to 114°]", "Cd": "4 I at 2.81 Å [CdI₄ tetrahedron]", "I": "2 Li at 2.75 Å and 1 Cd at 2.81 Å"}, "lowest_mixture_of_other_formulas": [{"formula": "LiI", "space_group": "Fm-3m", "share_of_atoms": 0.571, "formation_energy_eV_per_atom": -1.365, "structure_is_from": "the Materials Project"}, {"formula": "CdI2", "space_group": "P6_3mc", "share_of_atoms": 0.429, "formation_energy_eV_per_atom": -0.71, "structure_is_from": "the Materials Project"}], "energy_above_that_mixture_meV_per_atom": 18}, "structure": {"cell": {"a": 6.277, "c": 12.663}, "sites": [["Li", "2a", 0, 0, 0], ["Li", "2c", 0, 0.5, 0.25], ["Cd", "2b", 0, 0, 0.5], ["I", "8g", 0.2365, 0.2555, 0.8683]], "relaxed_in": "r²SCAN+rVV10", "before_relaxation": {"source": "a calculated one from the Open Quantum Materials Database", "space_group": "I-4", "cell": {"a": 6.341, "c": 12.807}, "sites": [["Li", "2a", 0, 0, 0], ["Li", "2c", 0, 0.5, 0.25], ["Cd", "2b", 0, 0, 0.5], ["I", "8g", 0.2377, 0.2516, 0.8688]]}}, "notes_on_the_results": {"notes": ["Through its 4 I, each Li shares corners with 4 Li (Li–I–Li 108°) and 4 Cd. Through its 4 I, Cd shares corners with 8 Li.", "Another structure of this formula, one from Alexandria in space group I-42m, is level with the crystal, and has nearly the same volume.", "No moments survive from a start with parallel spins.", "The band gap is direct, at Γ."], "on_the_method": {"known_error": "On compounds with a large volume per atom in our tests, it missed measured formation enthalpies by 0.06 eV per atom and volumes by 1.7% on average. Its competing phases and elements may have used any of our builds. Put on one zero, their energies agreed within 0.13 meV per atom in nine of ten, but about one magnetic run in fifty ended in another state."}}, "run_times": {"relaxation_and_ground_state": ["The learned potential PET-MAD, first guess at the structure, which DFT may not use (7 atoms): 16 s on 4 vCPUs (AMD EPYC).", "Our DFT code, r²SCAN+rVV10 single point, 2 runs (7 atoms, 32 k-points): 6 s and 19 s (spin-polarised) on 4 vCPUs.", "Our DFT code, r²SCAN+rVV10 relaxation (7 atoms, 32 k-points, 6 steps): 12 s on 4 vCPUs (AMD EPYC).", "Our DFT code, r²SCAN+rVV10 relaxation (7 atoms, 144 k-points, 2 steps): 10 s on 16 vCPUs (Intel Xeon).", "Our DFT code, r²SCAN+rVV10 single point with band energies, 2 runs (7 atoms, 36 k-points): 8 s (bands at 13 k-points) and 11 s (bands at 49 k-points) on 4 vCPUs.", "Our DFT code, r²SCAN+rVV10+SOC single point with band energies, 2 runs (7 atoms, 32 k-points): 11 s (with a search for the band edges over many further k-points) and 13 s (bands at 8 k-points) on 16 vCPUs (Intel Xeon).", "Together these used 14 vCPU-minutes."]}}